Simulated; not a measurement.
{"material": "amorphous Si₇₈Sc₂₂ oxynitride with 9% N", "family": "silicate, aluminate and oxynitride glasses", "design": {"Al": 0, "Mg": 0, "Sr": 0, "La": 0, "Y": 0, "Sc": 22, "Ta": 0, "Ti": 0, "nitrogen": 9}, "nominal_atomic_percent": {"Si": 27.77, "Sc": 7.83, "O": 58.6, "N": 5.8}, "method": "A learned potential (a NEP fitted to r²SCAN) cooled 16 melts of about 399 atoms from 4051 K at 7 K/ps in LAMMPS. Anions were kept from pairing in the melts, and any percentage of N in the name is of the anions. The densities and neighbours are the potential's, at 300 K, over the 16 that stayed amorphous. The mean coordination counts the anions around a cation, which lie within 2.75 Å of Sc and 2.1 Å of Si, or 0.1 Å more for nitrogen. The neighbours are counted in the same way. The rest are means over small cells, which the potential quenched faster. r²SCAN in the DFT code relaxed the atoms without spin, in a cell whose volume the potential had set, and HSE06 was run on the result. A gap lies between a cell's highest filled and lowest empty levels at Γ, so tail and defect states count. The formation energy is from the elements' crystals and O₂ and N₂ molecules, with no correction. The quench is many orders of magnitude faster than any real melt's, and the glass has no hydrogen or pores, so a deposited film may be denser or lighter. This composition may crystallise, unmix or lose nitrogen when it is really melted.", "check_against_measurements": {"summary": "This method's density was compared with 56 measurements on bulk silicate, aluminate and oxynitride glasses, of which 23 were new after the potential's last refit. It was 4% low on average and 11% low at worst, in the only glass with Ta, and a change between two glasses was off by 3.7% (root mean square). Only one glass had Ti, and every one with nitrogen also had Mg, Sr, Sc, Y or La. The number density is the same quantity over the known mean mass, so it has the same errors. No deposited film was compared, and nor was any gap, formation energy or coordination number.", "properties": {"density": {"bar": "met", "least_change_taken_as_resolved": "8%"}, "number density": {"bar": "met", "least_change_taken_as_resolved": "8%"}}}, "density_g_per_cm3": {"mean": 2.572, "standard_error": 0.012}, "atoms_per_nm3": {"mean": 72.031, "standard_error": 0.326}, "mean_coordination": {"mean": 4.302, "standard_error": 0.007}, "formation_energy_ev_per_atom": {"mean": -2.858, "standard_error": 0.016}, "r2scan_gap_ev": {"mean": 3.36, "standard_error": 0.141}, "hse06_gap_ev": {"mean": 4.595, "standard_error": 0.131}, "each_glass_density_g_per_cm3": [2.556, 2.604, 2.55, 2.646, 2.561, 2.618, 2.587, 2.654, 2.592, 2.543, 2.466, 2.541, 2.544, 2.57, 2.528, 2.599], "neighbours": {"Sc": {"O": {"number": 4.918, "distance_angstrom": 2.154}, "N": {"number": 0.45, "distance_angstrom": 2.226}}, "Si": {"O": {"number": 3.479, "distance_angstrom": 1.632}, "N": {"number": 0.522, "distance_angstrom": 1.723}}}, "small_cells": {"asked": 6, "relaxed": 6, "with_hse06": 6, "whose_relaxation_ended_early": 0, "with_crystalline_order": 0}, "run_times": ["a learned potential's quench at 7 K/ps in LAMMPS, 4 melts to a run, 4 runs (399 to 401 atoms): 4,049 to 4,135 s each on 4 vCPUs (AMD EPYC).", "a learned potential's quench of 6 small cells in LAMMPS (79 atoms): 189 s on 4 vCPUs (AMD EPYC).", "r²SCAN relaxation, 6 runs (79 to 81 atoms): 19 to 104 s each on 16 vCPUs (AMD EPYC, Intel Xeon).", "r²SCAN single point, 6 runs (79 to 81 atoms): 6 to 16 s each on 16 vCPUs (AMD EPYC, Intel Xeon).", "HSE06 single point, 6 runs (79 to 81 atoms): 16 to 50 s each on 16 vCPUs (AMD EPYC, Intel Xeon)."]}